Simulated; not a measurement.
{"formula": "GdTa7O19", "space_group": "P-6c2", "property": "electric field gradients and quadrupole couplings", "method": {"name": "r²SCAN", "program": "dft", "known_error": "In our tests on 74 crystals, none a known magnet or with a U, 83 quadrupole couplings lay typically 10% from the measured ones, but small ones can be far off, and in four salts with nearly degenerate d orbitals Fe's Mössbauer splittings were mostly 1.6 to 3 times too large."}, "notes": ["The gradients are for atoms at rest. Vzz is the tensor's principal value of largest size. A coupling is the size of eQVzz/h, for the isotope's tabulated quadrupole moment Q (Stone, IAEA, INDC(NDS)-0833, 2021). A site's number counts its element's sites in the structure's order.", "Spin–orbit coupling is left out, which can move the gradients at and beside Gd and Ta. In our tests it moved some heavy elements' by next to nothing, and Bi's in Bi₂Se₃ by over half.", "The gradient at Gd is less sure than the known error says: in our tests on three metals, Gd's was 0.4 to 1.6 times the measured one.", "The gradients are those of the magnetic state, whose order, uneven filling of the orbitals or slight distortion can give a site a gradient or an asymmetry that the structure's symmetry forbids. Where it makes a site's atoms differ, the largest is given. An NQR line leaves out the hyperfine field of that order, which would split it.", "The remaining notes are on the crystal's structure and ground state.", "In a wide-gap oxide of Ti, V, Nb, Ta, Mo or W, the gap in r²SCAN is typically 0 to 15% below the measured edge of absorption, by our tests.", "With spin–orbit coupling a gap in r²SCAN is usually too narrow, so it needn't be nearer the real one than the gap without.", "r²SCAN can choose the wrong magnetic order, or give one to a crystal that really has none."], "caution": "Some of these results are doubtful; see the notes after them.", "structure": {"cell": {"a": 6.219, "c": 19.933}, "sites": [["Gd", "2a", 0, 0, 0], ["Ta", "2c", "1/3", "2/3", 0], ["Ta", "12l", 0.0268, 0.3338, 0.1559], ["O", "4g", 0, 0, 0.1315], ["O", "4h", "1/3", "2/3", 0.1669], ["O", "6k", 0.044, 0.2899, 0.25], ["O", "12l", 0.0969, 0.3809, 0.0563], ["O", "12l", 0.4205, 0.0871, 0.6534]], "relaxed_in": "r²SCAN", "starting_structure": "a calculated one from the Materials Project"}, "values": {"sites": {"Gd": {"Vzz_1e21_V_per_m2": 0.7, "asymmetry": 0.0, "isotope": "155Gd", "quadrupole_coupling_size_MHz": 21.5, "highest_NQR_line_MHz": 10.7}, "Ta1": {"Vzz_1e21_V_per_m2": 0.49, "asymmetry": 0.0, "isotope": "181Ta", "quadrupole_coupling_size_MHz": 37.2, "highest_NQR_line_MHz": 7.97}, "Ta2": {"Vzz_1e21_V_per_m2": 30.7, "asymmetry": 0.23, "isotope": "181Ta", "quadrupole_coupling_size_MHz": 2356, "highest_NQR_line_MHz": 502}, "O1": {"Vzz_1e21_V_per_m2": -0.92, "asymmetry": 0.0, "Vzz_axis": "along c", "isotope": "17O", "quadrupole_coupling_size_MHz": 0.568, "highest_NQR_line_MHz": 0.17}, "O2": {"Vzz_1e21_V_per_m2": -2.63, "asymmetry": 0.0, "Vzz_axis": "along c", "isotope": "17O", "quadrupole_coupling_size_MHz": 1.63, "highest_NQR_line_MHz": 0.489}, "O3": {"Vzz_1e21_V_per_m2": -2.5, "asymmetry": 0.84, "Vzz_axis": "at right angles to c", "isotope": "17O", "quadrupole_coupling_size_MHz": 1.55, "highest_NQR_line_MHz": 0.42}, "O4": {"Vzz_1e21_V_per_m2": -2.04, "asymmetry": 0.44, "Vzz_axis": "at 78° to its shortest bond (to Ta)", "isotope": "17O", "quadrupole_coupling_size_MHz": 1.26, "highest_NQR_line_MHz": 0.366}, "O5": {"Vzz_1e21_V_per_m2": 2.81, "asymmetry": 0.42, "Vzz_axis": "at 13° to its shortest bond (to Ta)", "isotope": "17O", "quadrupole_coupling_size_MHz": 1.74, "highest_NQR_line_MHz": 0.505}}}, "ground_state": {"method": "r²SCAN", "program": "dft", "energy_above_hull_meV_per_atom": 0, "magnetic_order": "ferromagnetic", "kind_of_order_is_decided_in_this_method": false}, "notes_on_the_results": {"notes": ["By Löwdin's projections, O2's p orbital along the axis of Vzz holds 1.71 electrons, and the two across it 1.63 each on average; O3's p orbital along the axis of Vzz holds 1.67 electrons, and the two across it 1.62 each on average; O5's p orbital along the axis of Vzz holds 1.59 electrons, and the two across it 1.68 each on average. These counts move charge from anions to cations, so they compare only between sites with like neighbours, and to about 0.03 electron. In our tests an imbalance of under 0.2 electron followed the gradient poorly.", "Where the asymmetry is near 1, Vzz's sign and axis say little.", "The remaining notes are on the crystal's structure and ground state.", "The magnetic order is undecided, since the lowest states are too close to rank with confidence.", "The ground state's band edges weren't searched for again with spin–orbit coupling, so its gap with that may be too wide."]}, "run_times": {"this_property": ["r²SCAN single point with electric field gradients (54 atoms, 72 k-points, spin-polarised): 2.6 min on 16 vCPUs (AMD EPYC).", "r²SCAN single point (54 atoms, 72 k-points, spin-polarised): 3.5 min on 16 vCPUs (AMD EPYC).", "Together these used 98 vCPU-minutes."]}}